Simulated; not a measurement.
{"material": "amorphous In₀.₈Hf₀.₂O₁.₆ on GaN", "family": "amorphous insulators on GaN and silicon carbide", "design": {"channel": "GaN", "host": "In", "guest": "Hf", "share": 0.2, "nitrogen": 0}, "what": "one cell of amorphous In₀.₈Hf₀.₂O₁.₆", "formula": "Hf9In36O72", "method": "Quenched from the melt with the learned potential PET-MAD, which also gave the vibrations, and relaxed with its cell in r²SCAN (our DFT code). The gap with vibrations is from one snapshot, so its difference from the gap at rest is noisy. A gap is at Γ. It passes over one filled level for every 20 anions, and up to as many empty ones that are spread over fewer than ten atoms. The optical permittivity is from r²SCAN in VASP.", "check_against_measurements": {"summary": "Barriers for holes were compared with 18 photoemission values from three groups, mostly of simple oxides on GaN. A change of insulator within one group's values was 0.63 eV off, against 1.03 eV for predicting no change, but among the metal oxides alone it was hardly better than predicting no change. Barriers for electrons failed the same check (1.6 eV off, no better than no change), and oxynitrides, the interface's own dipole and the other properties are unchecked.", "properties": {"barrier for holes": {"bar": "missed, with an error in a change of 0.63 eV, where 0.5 was allowed and predicting no change gives 1.03", "least_change_taken_as_resolved": "0.65 eV"}}, "failed": {"barrier for electrons": "an error in a change of 1.63 eV, against a bar of 0.50 and 1.60 for predicting no change"}}, "known_limit": "Against 12 measured cases on GaN and SiC, ten of this method's conduction edges were within about 0.8 eV, as often high as low. MgO's was about 3 eV too low, and that of an oxide of Al and Ti 1.5 eV too high. So a change in the barrier for electrons between insulators was no better than predicting none.", "caveats": ["By our own rule, a cell is partly crystallised if its cations' strongest Bragg peak is over half a perfect crystal's. Glassy ones have 0.15 to 0.4 of it, and some lie between.", "The hybrid's gaps of these glasses can miss those of real films by about 2 eV either way. Silica's is 9.9 eV against a measured 8.9 (Afanas'ev and Stesmans, 2000), and MgO's barriers on GaN are 2.3 eV for holes and 0.1 for electrons, against a measured 1.2 and 2.8 (Supardan and colleagues, 2019)."], "quench_ps": 14.7, "partly_crystallised": false, "density_g_cm3": 7.11, "optical_permittivity_zz": 4.164, "gap_ev": {"r2scan": 1.972, "hse06": 2.943, "dielectric_dependent_pbe0": 3.58, "dielectric_dependent_pbe0_with_vibrations": 3.349}, "cations": {"Hf": {"anions_around": 6.222, "median_bond_angstrom": 2.089}, "In": {"anions_around": 5.222, "median_bond_angstrom": 2.14}}, "largest_force_left_ev_angstrom": 0.037, "structure_from_learned_potential": {"lattice_angstrom": [[11.718, 0.0, 0.0], [0.0, 11.718, 0.0], [0.0, 0.0, 11.718]], "sites_fractional": [["O", 0.6526, 0.0225, 0.6852], ["Hf", 0.3294, 0.7587, 0.4158], ["O", 0.212, 0.8311, 0.5175], ["O", 0.6153, 0.4878, 0.6003], ["In", 0.7432, 0.8709, 0.7508], ["O", 0.4584, 0.7081, 0.2889], ["In", 0.4383, 0.0122, 0.0635], ["O", 0.0978, 0.0105, 0.8586], ["O", 0.5522, 0.1517, 0.0608], ["Hf", 0.7776, 0.4381, 0.6252], ["O", 0.2346, 0.7822, 0.2539], ["O", 0.3679, 0.6299, 0.8139], ["O", 0.506, 0.9839, 0.2301], ["O", 0.7647, 0.4961, 0.7818], ["O", 0.1447, 0.4039, 0.5471], ["O", 0.3731, 0.3154, 0.9565], ["O", 0.6848, 0.9286, 0.9127], ["O", 0.8103, 0.521, 0.178], ["In", 0.6368, 0.5165, 0.1438], ["In", 0.4581, 0.7296, 0.7018], ["O", 0.1982, 0.8343, 0.9886], ["O", 0.1831, 0.4758, 0.8485], ["O", 0.6795, 0.2727, 0.277], ["O", 0.4219, 0.6682, 0.5374], ["O", 0.2323, 0.6079, 0.4015], ["In", 0.5613, 0.5812, 0.4583], ["In", 0.8256, 0.7299, 0.4712], ["O", 0.935, 0.4442, 0.9508], ["In", 0.0618, 0.7923, 0.63], ["Hf", 0.9421, 0.1316, 0.2076], ["O", 0.4107, 0.8933, 0.7369], ["In", 0.9669, 0.2068, 0.4737], ["O", 0.7968, 0.8588, 0.5858], ["Hf", 0.8737, 0.8634, 0.1943], ["In", 0.937, 0.5871, 0.0755], ["O", 0.7089, 0.808, 0.1788], ["O", 0.8659, 0.1141, 0.5976], ["In", 0.807, 0.4076, 0.3195], ["O", 0.3585, 0.3702, 0.6632], ["In", 0.2059, 0.6505, 0.903], ["O", 0.1404, 0.2312, 0.81], ["O", 0.9636, 0.4956, 0.6876], ["O", 0.8235, 0.5564, 0.5064], ["In", 0.2843, 0.4482, 0.4494], ["O", 0.7929, 0.0357, 0.1624], ["In", 0.652, 0.7891, 0.0102], ["O", 0.7023, 0.2835, 0.6198], ["In", 0.2321, 0.254, 0.6532], ["O", 0.5617, 0.6318, 0.0344], ["In", 0.5196, 0.3466, 0.3033], ["In", 0.173, 0.9084, 0.1473], ["O", 0.9031, 0.8864, 0.0203], ["O", 0.7783, 0.6539, 0.9606], ["O", 0.9304, 0.1645, 0.0325], ["O", 0.9767, 0.726, 0.1935], ["In", 0.641, 0.1106, 0.2216], ["In", 0.074, 0.3737, 0.2269], ["O", 0.4708, 0.842, 0.033], ["O", 0.4554, 0.4158, 0.4547], ["O", 0.4358, 0.894, 0.4388], ["O", 0.8911, 0.3643, 0.4839], ["O", 0.2545, 0.3714, 0.2879], ["In", 0.8333, 0.3161, 0.0158], ["In", 0.3032, 0.4228, 0.1035], ["O", 0.1627, 0.7825, 0.7761], ["O", 0.6683, 0.3839, 0.0219], ["O", 0.0069, 0.6823, 0.5073], ["In", 0.0234, 0.8455, 0.9001], ["O", 0.6209, 0.7248, 0.7757], ["O", 0.6364, 0.0185, 0.3914], ["In", 0.5249, 0.3247, 0.6162], ["In", 0.5867, 0.8413, 0.3142], ["In", 0.7892, 0.0001, 0.4802], ["O", 0.8634, 0.029, 0.7992], ["O", 0.4799, 0.1574, 0.5443], ["O", 0.4372, 0.1914, 0.29], ["O", 0.4684, 0.4433, 0.166], ["O", 0.3034, 0.589, 0.0432], ["O", 0.3583, 0.0622, 0.9064], ["Hf", 0.0083, 0.0998, 0.734], ["In", 0.3578, 0.4518, 0.8237], ["In", 0.4745, 0.0572, 0.7047], ["In", 0.1129, 0.6417, 0.2725], ["O", 0.0751, 0.2067, 0.3095], ["O", 0.8556, 0.8698, 0.3636], ["O", 0.5329, 0.4287, 0.8403], ["In", 0.2534, 0.1848, 0.26], ["O", 0.2672, 0.0599, 0.1244], ["O", 0.9155, 0.254, 0.7568], ["O", 0.0484, 0.9653, 0.6256], ["O", 0.0097, 0.4991, 0.3437], ["O", 0.9059, 0.311, 0.1961], ["O", 0.6416, 0.4888, 0.3267], ["O", 0.0987, 0.1677, 0.58], ["In", 0.813, 0.0388, 0.9737], ["Hf", 0.5587, 0.2752, 0.9362], ["Hf", 0.0061, 0.509, 0.5145], ["In", 0.2616, 0.9302, 0.8291], ["O", 0.1043, 0.5225, 0.1366], ["O", 0.7281, 0.201, 0.9046], ["O", 0.027, 0.6632, 0.9375], ["O", 0.186, 0.2811, 0.0994], ["O", 0.9169, 0.7777, 0.7617], ["O", 0.8662, 0.1186, 0.361], ["O", 0.2919, 0.0813, 0.6745], ["In", 0.0344, 0.3811, 0.8164], ["Hf", 0.4584, 0.0604, 0.4058], ["O", 0.2796, 0.0691, 0.3962], ["O", 0.6535, 0.7279, 0.4302], ["Hf", 0.7472, 0.1603, 0.7315], ["In", 0.199, 0.007, 0.5377], ["In", 0.8941, 0.6109, 0.8233], ["In", 0.2374, 0.1833, 0.9589], ["In", 0.4094, 0.7017, 0.1191], ["In", 0.6317, 0.5695, 0.8716], ["O", 0.0228, 0.9789, 0.2043], ["O", 0.5463, 0.2089, 0.7743]]}, "structure_after_r2scan": {"lattice_angstrom": [[11.613, 0.107, -0.044], [0.107, 11.855, -0.037], [-0.044, -0.037, 11.693]], "sites_fractional": [["O", 0.6498, 0.0243, 0.6914], ["Hf", 0.3308, 0.7603, 0.4129], ["O", 0.208, 0.8343, 0.5092], ["O", 0.6114, 0.4895, 0.601], ["In", 0.7412, 0.8737, 0.7518], ["O", 0.4617, 0.7076, 0.287], ["In", 0.443, 0.0131, 0.0625], ["O", 0.0993, 0.0087, 0.8585], ["O", 0.5524, 0.153, 0.0633], ["Hf", 0.775, 0.4405, 0.6263], ["O", 0.241, 0.7781, 0.2437], ["O", 0.3686, 0.6276, 0.8073], ["O", 0.5082, 0.9842, 0.2297], ["O", 0.7639, 0.5014, 0.7824], ["O", 0.145, 0.4045, 0.548], ["O", 0.3714, 0.3138, 0.954], ["O", 0.6843, 0.9271, 0.9163], ["O", 0.8096, 0.5218, 0.1805], ["In", 0.6334, 0.5164, 0.1422], ["In", 0.457, 0.7312, 0.6998], ["O", 0.2012, 0.833, 0.9867], ["O", 0.1829, 0.4757, 0.8472], ["O", 0.6773, 0.2703, 0.2868], ["O", 0.4219, 0.6705, 0.5351], ["O", 0.2385, 0.6091, 0.3959], ["In", 0.5617, 0.582, 0.4564], ["In", 0.8253, 0.7305, 0.472], ["O", 0.9364, 0.4404, 0.955], ["In", 0.0621, 0.796, 0.6268], ["Hf", 0.9458, 0.1292, 0.2097], ["O", 0.4083, 0.8943, 0.7319], ["In", 0.962, 0.2088, 0.4757], ["O", 0.7933, 0.8596, 0.5859], ["Hf", 0.8776, 0.8618, 0.1957], ["In", 0.934, 0.585, 0.0729], ["O", 0.7121, 0.8096, 0.1797], ["O", 0.8635, 0.1153, 0.5996], ["In", 0.8015, 0.4044, 0.3166], ["O", 0.3578, 0.3678, 0.6635], ["In", 0.2063, 0.6496, 0.8978], ["O", 0.1397, 0.2308, 0.8105], ["O", 0.9622, 0.4927, 0.6885], ["O", 0.8209, 0.5589, 0.5104], ["In", 0.2821, 0.4489, 0.4482], ["O", 0.7945, 0.0353, 0.1647], ["In", 0.6512, 0.7885, 0.0118], ["O", 0.7026, 0.2869, 0.6229], ["In", 0.2297, 0.2556, 0.6526], ["O", 0.5598, 0.6345, 0.035], ["In", 0.5143, 0.3468, 0.3], ["In", 0.1776, 0.9104, 0.1448], ["O", 0.9066, 0.8872, 0.0222], ["O", 0.7798, 0.6541, 0.9619], ["O", 0.9333, 0.1591, 0.0356], ["O", 0.978, 0.7219, 0.1908], ["In", 0.6422, 0.1109, 0.2264], ["In", 0.0729, 0.3717, 0.2277], ["O", 0.4688, 0.843, 0.0327], ["O", 0.4547, 0.4151, 0.4544], ["O", 0.4357, 0.8941, 0.4355], ["O", 0.8885, 0.3675, 0.4818], ["O", 0.2558, 0.369, 0.2883], ["In", 0.8375, 0.3118, 0.0154], ["In", 0.2958, 0.4257, 0.0993], ["O", 0.1644, 0.7821, 0.773], ["O", 0.671, 0.3796, 0.0285], ["O", 0.0065, 0.6796, 0.512], ["In", 0.0239, 0.8449, 0.8993], ["O", 0.6207, 0.7273, 0.7761], ["O", 0.6381, 0.0183, 0.3944], ["In", 0.5237, 0.3232, 0.6112], ["In", 0.5869, 0.841, 0.3133], ["In", 0.7939, 0.9991, 0.4809], ["O", 0.8631, 0.03, 0.8013], ["O", 0.4801, 0.1563, 0.5469], ["O", 0.4395, 0.1897, 0.2925], ["O", 0.4655, 0.438, 0.1586], ["O", 0.3028, 0.5905, 0.0393], ["O", 0.3629, 0.061, 0.9027], ["Hf", 0.0079, 0.1, 0.736], ["In", 0.3589, 0.4511, 0.8224], ["In", 0.4706, 0.061, 0.7122], ["In", 0.1176, 0.6383, 0.2669], ["O", 0.0766, 0.206, 0.3099], ["O", 0.8633, 0.8679, 0.3663], ["O", 0.5338, 0.4312, 0.8493], ["In", 0.2557, 0.1848, 0.2585], ["O", 0.2688, 0.0602, 0.1215], ["O", 0.9134, 0.2532, 0.7613], ["O", 0.0477, 0.9672, 0.6246], ["O", 0.0167, 0.5002, 0.3445], ["O", 0.9045, 0.3081, 0.1975], ["O", 0.6362, 0.4882, 0.3239], ["O", 0.0953, 0.1689, 0.5816], ["In", 0.8117, 0.0379, 0.9762], ["Hf", 0.5584, 0.2774, 0.9412], ["Hf", 0.0038, 0.509, 0.5145], ["In", 0.2633, 0.9273, 0.8318], ["O", 0.1081, 0.5163, 0.1343], ["O", 0.7283, 0.1998, 0.9079], ["O", 0.027, 0.6624, 0.9358], ["O", 0.1855, 0.2799, 0.0983], ["O", 0.916, 0.7803, 0.761], ["O", 0.8678, 0.1158, 0.3623], ["O", 0.2902, 0.0849, 0.673], ["In", 0.0332, 0.381, 0.8175], ["Hf", 0.4596, 0.0599, 0.4081], ["O", 0.2794, 0.0699, 0.3955], ["O", 0.6538, 0.7266, 0.4289], ["Hf", 0.7436, 0.1619, 0.7336], ["In", 0.1984, 0.0089, 0.5363], ["In", 0.8932, 0.6157, 0.8197], ["In", 0.2403, 0.1832, 0.9576], ["In", 0.4023, 0.7066, 0.1184], ["In", 0.6279, 0.5737, 0.871], ["O", 0.026, 0.9763, 0.2077], ["O", 0.5474, 0.2124, 0.7767]]}, "run_times": ["r²SCAN and HSE06 on the channel's crystal in our DFT code (4 atoms): 11 s on 16 vCPUs (Intel Xeon).", "melt, quench and vibrations of the glass with PET-MAD, 6 runs (117 atoms): 931 to 2,139 s each on 4 vCPUs (AMD EPYC, Intel Xeon).", "r²SCAN relaxation of the glass in our DFT code, 6 runs (117 atoms): 132 to 347 s each on 16 vCPUs (AMD EPYC, Intel Xeon).", "levels of the glass in our DFT code, once with HSE06 and twice with dielectric-dependent PBE0, 6 runs (117 atoms): 385 to 1,039 s each on 16 vCPUs (AMD EPYC, Intel Xeon).", "melt and quench of the insulator on the channel with PET-MAD, 10 runs (294 atoms): 788 to 3,379 s each on 16 vCPUs (AMD EPYC, Intel Xeon).", "r²SCAN relaxation of the stack in our DFT code, 10 runs (384 atoms): 342 to 1,810 s each on 16 vCPUs (AMD EPYC, Intel Xeon)."]}